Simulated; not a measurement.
{"formula": "Co2SbTe3", "space_group": "Pm", "property": "relaxed structure and formation energy", "method": {"name": "r²SCAN", "program": "dft", "known_error": "On magnetic metals in our tests, it missed measured formation enthalpies by 0.08 eV per atom and volumes by 2% on average. Its competing phases and elements may have used one too. Put on one zero, their energies agreed within 0.13 meV per atom in nine of ten, but about one magnetic run in fifty ended in another state."}, "notes": ["A learned potential took the relaxation's first steps, and DFT finished it. No distortion of lower symmetry was looked for, except any that an order of spins or orbitals brings, so the crystal may be unstable against one.", "The values with spin–orbit coupling rest on a further run, with no atom moved and the spins started along c. All the others leave it out.", "The hull is built from a list of measured and predicted phases of these elements, in the same method. Most of those were relaxed by a learned potential and then loosely by DFT, which in a few left the potential's cell as it was.", "In our tests the cohesive energies of 22 transition metals missed by 0.4 eV per atom on average, and a compound carries its elements' errors in proportion.", "The states at the Fermi level are averaged over about 0.1 eV.", "A label such as Co1 counts that element's sites, in the structure's order.", "Our list of phases has no other structure of this formula, so none was compared.", "r²SCAN can give a metal moments that are too large, or that the real one lacks, and can choose the wrong order."], "values": {"formation_energy_eV_per_atom": -0.165, "energy_above_hull_meV_per_atom": 8, "cohesive_energy_eV_per_atom": 3.3, "band_gap_eV": 0.0, "states_at_fermi_level_per_eV_per_atom": 0.31, "unenhanced_sommerfeld_coefficient_mJ_per_K2_per_mol_of_atoms": 0.74, "density_g_per_cm3": 7.98, "volume_Å3_per_atom": 21.58, "magnetic_order": "ferromagnetic", "kind_of_order_is_decided_in_this_method": true, "net_moment_μB_per_formula_unit": 1.01, "formation_energy_with_spin_orbit_eV_per_atom": -0.159, "band_gap_with_spin_orbit_eV": 0.0, "states_at_fermi_level_with_spin_orbit_per_eV_per_atom": 0.31, "dimensions_of_bonding": 3, "is_polar": true, "nearest_neighbours_Å": {"Co–Te": 2.53, "Co–Sb": 2.58}, "neighbours": {"Co1": "1 Sb at 2.58 Å and 5 Te (1 at 2.58, 2 at 2.59 and 2 at 2.60 Å)", "Co2": "4 Te (2 at 2.53 and 2 at 2.59 Å) and 2 Sb at 2.58 Å [CoTe₄, with angles of 89, 91, 98 and 180°]", "Sb": "3 Co at 2.58 Å and 1 Te at 2.88 Å [1 more Te at 3.39 Å]", "Te1": "3 Co (1 at 2.58 and 2 at 2.59 Å) and 1 Sb at 2.88 Å", "Te2": "3 Co (1 at 2.53 and 2 at 2.59 Å) and 1 Te at 2.94 Å", "Te3": "3 Co (1 at 2.53 and 2 at 2.60 Å) and 1 Te at 2.94 Å"}, "shortest_distances_of_other_pairs_Å": {"Co–Co": 3.91, "Sb–Sb": 3.91}, "lowest_mixture_of_other_formulas": [{"formula": "CoTe2", "space_group": "Pnnm", "share_of_atoms": 0.5, "formation_energy_eV_per_atom": -0.167, "structure_is_from": "the Materials Project"}, {"formula": "CoSbTe", "space_group": "Pmn2_1", "share_of_atoms": 0.5, "formation_energy_eV_per_atom": -0.179, "structure_is_by_analogy": true}], "energy_above_that_mixture_meV_per_atom": 8}, "structure": {"cell": {"a": 5.285, "b": 3.911, "c": 6.265, "beta": 90.42}, "sites": [["Co", "1a", 0, 0, 0], ["Co", "1b", 0.499, 0.5, 0.5009], ["Sb", "1a", 0.7722, 0, 0.3634], ["Te", "1a", 0.2174, 0, 0.632], ["Te", "1b", 0.2775, 0.5, 0.1408], ["Te", "1b", 0.7214, 0.5, 0.8605]], "relaxed_in": "r²SCAN", "before_relaxation": {"source": "a calculated one from the Open Quantum Materials Database", "space_group": "Pm", "cell": {"a": 5.294, "b": 3.885, "c": 6.246, "beta": 90.67}, "sites": [["Co", "1a", 0, 0, 0], ["Co", "1b", 0.4987, 0.5, 0.501], ["Sb", "1a", 0.7695, 0, 0.3605], ["Te", "1a", 0.2205, 0, 0.6345], ["Te", "1b", 0.2718, 0.5, 0.1408], ["Te", "1b", 0.7267, 0.5, 0.8604]]}}, "notes_on_the_results": {"notes": ["Through its 5 Te, Co1 shares edges with 2 Co, and corners with 6 Co (Co–Te–Co 123 to 124°). Through its 4 Te, Co2 shares corners with 8 Co (Co–Te–Co 98 to 124°). That count leaves out Sb.", "The formation energy is relative to ferromagnetic fcc Co (lower in r²SCAN than its usual form), rhombohedral Sb and trigonal Te.", "The relaxed crystal is itself among the listed phases, one from OQMD."]}, "run_times": {"relaxation_and_ground_state": ["The learned potential PET-OMat, first guess at the structure, which DFT may not use (6 atoms): 10 s on 4 vCPUs (AMD EPYC).", "r²SCAN single point, 9 runs (6 atoms): from 14 s (72 k-points, spin-polarised) to 47 s (288 k-points, spin-polarised, light settings) on 4 vCPUs (AMD EPYC), summing to 4.3 min.", "r²SCAN single point, 16 runs (spin-polarised): from 14 s (12 atoms, 160 k-points, light settings) to 55 s (12 atoms, 336 k-points) on 16 vCPUs (AMD EPYC), summing to 6.8 min.", "r²SCAN relaxation, 2 runs (spin-polarised): 30 s (6 atoms, 288 k-points, 7 steps) and 32 s (12 atoms, 150 k-points, 5 steps) on 16 vCPUs (AMD EPYC).", "r²SCAN single point (6 atoms, 320 k-points, spin-polarised, light settings): 8.0 min on 4 vCPUs (AMD EPYC).", "r²SCAN single point with band energies, 3 runs (6 atoms, 672 k-points, spin-polarised): from 22 s (bands at 20 k-points) to 2.0 min (bands at 452 k-points) on 16 vCPUs (AMD EPYC), summing to 2.9 min.", "r²SCAN single point with density of states (6 atoms, 168 k-points, 1,344-point k-mesh for the density of states, spin-polarised): 25 s on 16 vCPUs (AMD EPYC).", "r²SCAN+SOC single point with density of states (6 atoms, 168 k-points, 1,344-point k-mesh for the density of states): 4.6 min on 16 vCPUs (AMD EPYC).", "Together these used 5.0 vCPU-hours."]}}